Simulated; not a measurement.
{"formula": "V2S3", "space_group": "P-1", "property": "magnetic ground state among collinear orders", "method": {"name": "r²SCAN", "program": "dft", "known_error": "On metals of V to Ni other than oxides and halides in our tests, it told rightly whether a magnet has a net moment or is an antiferromagnet in 82 of 96, made strong magnets' net moments 14% too large on average, and gave moments to 13 of 22 that have no magnetic order. Its competing phases and elements may have used one too. Put on one zero, their energies agreed within 0.13 meV per atom in nine of ten, but about one magnetic run in fifty ended in another state."}, "notes": ["The moments are spins alone, and a site's is that within a sphere whose radius is about 0.4 of its atom's shortest bond.", "A label such as V4 counts that element's sites, in the structure's order.", "Without a U, r²SCAN can turn an insulating sulfide or selenide with moments into a metal, as r²SCAN did GaV₄S₈ in our tests, though most such metals had no gap in HSE06 either.", "r²SCAN can give a metal moments that are too large, or that the real one lacks, and can choose the wrong order.", "r²SCAN's large moments on V made several metals' volumes over 5% too large in our tests."], "caution": "Some of these results are doubtful; see the notes after them.", "values": {"magnetic_order": "antiferromagnetic", "kind_of_order_is_decided_in_this_method": false, "net_moment_μB_per_formula_unit": 0.0, "site_moments_μB": {"V4": [1.75, -1.75], "V2": [1.62, -1.62], "V3": [1.52, -1.52], "V1": [1.51, -1.51], "S5": [0.07, -0.07], "S2": [0.04, -0.04], "S6": [0.09, -0.09], "S3": [0.04, -0.04], "S4": [0.07, -0.07]}, "list_of_orders": [{"order": "parallel spins", "energy_meV_per_magnetic_atom": 0}, {"order": "the ground state's order (spins opposed in none of the V–V pairs at 3.05 Å, 1/3 at 3.48 Å, 1/3 at 3.51 Å and 1/3 at 4.47 Å)", "energy_meV_per_magnetic_atom": 8.9}, {"order": "spins opposed in none of the V–V pairs at 3.05 Å, 1/3 at 3.48 Å, 2/3 at 3.51 Å and 1/3 at 4.47 Å", "energy_meV_per_magnetic_atom": 24}, {"order": "spins opposed in none of the V–V pairs at 3.05 Å, all at 3.48 Å, none at 3.51 Å and all at 4.47 Å", "energy_meV_per_magnetic_atom": 27}, {"order": "spins opposed in all of the V–V pairs at 3.05 Å, half at 3.48 Å, all at 3.51 Å and half at 4.47 Å", "energy_meV_per_magnetic_atom": 41}]}, "structure": {"cell": {"a": 5.995, "b": 6.615, "c": 8.816, "alpha": 99.78, "beta": 90.2, "gamma": 90.03}, "sites": [["V", "2i", 0.2323, 0.1001, 0.0758], ["V", "2i", 0.2357, 0.7471, 0.7454], ["V", "2i", 0.243, 0.4126, 0.4284], ["V", "2i", 0.2609, 0.7556, 0.2484], ["S", "2i", 0.0751, 0.0828, 0.8286], ["S", "2i", 0.0854, 0.4253, 0.1718], ["S", "2i", 0.0875, 0.7512, 0.4972], ["S", "2i", 0.4106, 0.7667, 0.9971], ["S", "2i", 0.4183, 0.0933, 0.3239], ["S", "2i", 0.4216, 0.4228, 0.668]], "relaxed_in": "r²SCAN", "starting_structure": "a calculated one from the Open Quantum Materials Database"}, "ground_state": {"method": "r²SCAN", "program": "dft", "energy_above_hull_meV_per_atom": 18}, "notes_on_the_results": {"notes": ["By their coarse meshes of k-points, the list's energies can be several meV off.", "The crystal's relaxation began in space group R-3 with 10 atoms in the primitive cell, and didn't keep that symmetry.", "The magnetic order is undecided, since the states that were compared may fill their orbitals differently. The values are for the one that ends lowest. Spins are parallel out to 2.98 Å, and opposed in all of the V1–V1 pairs at 3.27 Å and in all of the V1–V2 pairs at 3.30 Å. The spins form (100) layers 3.0 Å apart, two up and two down.", "This is the lowest state found from 13 collinear starts. The list's distances and energies, per V, are from rougher runs with fewer k-points, on the structure relaxed from parallel spins. With the two compared states relaxed and with the full k-points, this state lies 29 meV per V below parallel spins. The list leaves out further states, from +29 up.", "This order ends lower than in the list, after a relaxation that strains the crystal by up to 3.4% and shifts atoms by up to 0.17 Å.", "This order drops a symmetry axis through the V ions, whose partly filled d level can then take a filling of its orbitals that parallel spins may have missed. So its difference from parallel spins may not be a coupling of the spins, and the order is in doubt."]}}